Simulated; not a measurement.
{"formula": "Ni3Al5", "space_group": "C2/c", "property": "plasma frequency and Fermi velocity", "method": {"name": "r²SCAN", "program": "The DFT code and BoltzTraP2 26.3.1", "known_error": "In our tests on 28 metals, its plasma frequencies missed the measured ones by 13% in the median and were mostly too high, most of all in the magnets Fe and FeSn, at 1.7 and 2.6 times the measured."}, "notes": ["BoltzTraP2 interpolated the bands from 5968 irreducible k-points. The sums over the Fermi surface are at 300 K, without spin–orbit coupling. The plasma frequency is Drude's, unscreened. All electrons are taken to have one mean free path λ, which isn't calculated. Correlations that make electrons heavier are left out."], "values": {"plasma_frequency_eV": 4.46, "rms_fermi_velocity_1e5_m_per_s": 6.67, "resistivity_times_mean_free_path_1e-16_ohm_m2": 17.3, "lowest_plasma_frequency_eV": 3.94, "highest_plasma_frequency_eV": 4.74, "resistivity_times_mean_free_path_along_best_axis_1e-16_ohm_m2": 15.3, "resistivity_times_mean_free_path_along_worst_axis_1e-16_ohm_m2": 21.9}, "structure": {"cell": {"a": 9.891, "b": 9.115, "c": 4.999, "beta": 113.63}, "sites": [["Ni", "4e", 0, 0.0175, 0.25], ["Ni", "8f", 0.1414, 0.3152, 0.5517], ["Al", "4e", 0, 0.5246, 0.25], ["Al", "8f", 0.1059, 0.2123, 0.0384], ["Al", "8f", 0.2221, 0.0573, 0.6894]], "relaxed_in": "r²SCAN", "starting_structure": "a calculated one from the Alexandria database"}, "ground_state": {"method": "r²SCAN", "program": "dft", "energy_above_hull_meV_per_atom": 114, "magnetic_order": "none"}, "notes_on_the_results": {"notes": ["The plasma frequency is 4.74 eV at 19° from [101], 4.65 along b and 3.94 at 20° from [10−1], with a root mean square of 4.46. On their own k-mesh, these sums have 0.22 states per eV and atom at the Fermi level.", "The resistivity times λ is 15.3 × 10⁻¹⁶ Ω m² at 20° from [101], 16.0 along b and 21.9 at 19° from [10−1], with a harmonic mean of 17.3."]}, "run_times": {"this_property": ["r²SCAN single point with band energies, 16 runs (16 atoms, 245 k-points): from 8 s (bands at 114 k-points) to 67 s (bands at 994 k-points) on 16 vCPUs, summing to 9.3 min.", "BoltzTraP2, band interpolation and Boltzmann transport, 4 runs (16 atoms, 6 bands): from 7 s (114 irreducible k-points) to 31 s (2,114 irreducible k-points) on 4 vCPUs (AMD EPYC), summing to 53 s.", "BoltzTraP2, band interpolation and Boltzmann transport (16 atoms, 6 bands, 5,968 irreducible k-points): 88 s on 32 vCPUs (Intel Xeon).", "Together these used 3.3 vCPU-hours."]}}